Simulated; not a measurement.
{"formula": "KCeSe4", "space_group": "P4/nbm", "property": "lattice thermal conductivity", "of": {"temperature_K": 300}, "method": {"name": "the phonons' Boltzmann equation with three-phonon, four-phonon and isotope scattering but none by spins, and wave-like tunnelling between branches, on forces from r²SCAN+rVV10", "program": "The DFT code, phono3py 4.13 and FourPhonon 1.3, with our own scripts for the force constants", "known_error": "In our test of r²SCAN near 300 K on 44 crystals that are bonded in three dimensions, it lay typically 13% above single crystals' measured values and 50% above polycrystals', and one in ten was off by a factor of 2. None of those was a metal or a magnet, or held hydrogen."}, "notes": ["The crystal is taken as perfectly ordered, and any mixing of its elements on one kind of site, as in a solid solution, would usually lower the conductivity, and greatly if their masses differ widely.", "The conductivity is a mean over directions, for the perfect lattice as it is at 0 K, whether or not that survives to this temperature.", "The force constants were fitted to the forces in 40 randomly displaced supercells, with Born charges found by perturbation theory with PBEsol+U, on the crystal as relaxed in that, with a U of 4 eV on Ce.", "The strongest bonds set the cubic forces' share, which says little of a loosely held atom.", "The carriers' medians are weighted by the heat that each mode carries, and that of the free path needn't be the product of the other two. These medians follow whichever modes still carry the heat, so more scattering can raise them.", "The carriers' speed along a direction is only its part that way, and the figures that name no direction are of the mean.", "Branches are counted from the lowest at each wavevector.", "The phonons' mesh has 847 wavevectors, and a listed mode's share of the heat is that of all its equivalent wavevectors together. The modes nearest Γ also stand for the longer waves that the mesh misses, so their shares, and those of the lowest frequencies, depend on the mesh.", "Tunnelling between branches is in the conductivity, and is left out of the shares of the heat and of the medians.", "The heat capacity and the diffusivity too are the vibrations' alone.", "Wavevectors q are in the reciprocal axes of the conventional cell.", "The remaining notes are on the crystal's structure and ground state.", "r²SCAN leaves the 4f electron of trivalent Ce at the Fermi level, which can make an insulator a metal. A partly filled 4f shell has several states in r²SCAN, and a calculation can end in one that is up to 0.1 eV per atom above the lowest.", "Beside the open 4f shell of trivalent Ce, Eu or Yb, the gap in r²SCAN+rVV10 usually opens at the 4f levels, and was 4 to 8 times too narrow in our tests on five oxides.", "r²SCAN+rVV10 can choose the wrong magnetic order, or give one to a crystal that really has none."], "caution": "Some of these results are doubtful; see the notes after them.", "structure": {"origin_choice": 2, "cell": {"a": 6.372, "c": 8.245}, "sites": [["K", "2a", 0.25, 0.25, 0], ["Ce", "2b", 0.25, 0.25, 0.5], ["Se", "8m", 0.1169, 0.8831, 0.2827]], "relaxed_in": "r²SCAN+rVV10", "starting_structure": "a calculated one from the Materials Project"}, "values": {"conductivity_W_per_m_K": 2.0, "conductivity_by_axis_W_per_m_K": {"a": 2.6, "b": 2.6, "c": 0.85}, "isotopically_pure_conductivity_W_per_m_K": 2.0, "conductivity_in_100_nm_grains_W_per_m_K": 1.6, "conductivity_by_axis_within_one_100_nm_grain_W_per_m_K": {"a": 2.0, "b": 2.0, "c": 0.63}, "frequency_below_which_heat_is_carried_in_100_nm_grains_cm-1": {"50%": 52, "90%": 108}, "percent_of_heat_by_the_lowest_three_branches_in_100_nm_grains": 58, "lattice_thermal_diffusivity_mm2_per_s": 1.4, "isochoric_heat_capacity_MJ_per_m3_K": 1.43, "heat_carriers": {"median_free_path_nm": 17, "median_speed_km_per_s": 2.0, "median_lifetime_ps": 8.0, "percent_of_heat_capacity_that_carries_half_the_heat": 1.7}, "heat_carriers_along_the_best_direction": {"median_speed_km_per_s": 1.6, "median_lifetime_ps": 7.7, "percent_of_heat_capacity_that_carries_half_the_heat": 1.3}, "heat_carriers_along_the_worst_direction": {"median_speed_km_per_s": 1.1, "median_lifetime_ps": 11, "percent_of_heat_capacity_that_carries_half_the_heat": 0.37}, "frequency_below_which_heat_is_carried_cm-1": {"50%": 46, "90%": 102}, "percent_of_heat_by_frequency_cm-1": {"0 to 20": 18, "20 to 40": 24, "40 to 60": 27, "60 to 80": 12, "80 to 100": 8, "100 to 120": 7, "over 120": 4}, "percent_of_heat_by_branch": {"1": 17, "2": 25, "3": 23, "4": 7, "5": 5, "6": 1, "7 to 36": 21}, "modes_that_carry_the_most_heat": [{"branch": 3, "at": "q = (1/11, 0, 0)", "equivalent_wavevectors": 4, "frequency_cm-1": 19, "speed_km_per_s": 3.9, "lifetime_ps": 53, "percent_of_heat": 4.2}, {"branch": 2, "at": "q = (1/11, 0, 0)", "equivalent_wavevectors": 4, "frequency_cm-1": 14, "speed_km_per_s": 2.9, "lifetime_ps": 72, "percent_of_heat": 3.2}, {"branch": 1, "at": "q = (1/11, 0, 1/7)", "equivalent_wavevectors": 8, "frequency_cm-1": 16, "speed_km_per_s": 2.0, "lifetime_ps": 62, "percent_of_heat": 2.7}, {"branch": 3, "at": "q = (1/11, 1/11, 0)", "equivalent_wavevectors": 4, "frequency_cm-1": 30, "speed_km_per_s": 4.4, "lifetime_ps": 27, "percent_of_heat": 2.4}, {"branch": 3, "at": "q = (2/11, 1/11, 1/7)", "equivalent_wavevectors": 16, "frequency_cm-1": 46, "speed_km_per_s": 3.7, "lifetime_ps": 9.5, "percent_of_heat": 1.9}, {"branch": 2, "at": "q = (1/11, 0, 1/7)", "equivalent_wavevectors": 8, "frequency_cm-1": 17, "speed_km_per_s": 2.6, "lifetime_ps": 25, "percent_of_heat": 1.8}, {"branch": 3, "at": "q = (1/11, 1/11, 1/7)", "equivalent_wavevectors": 8, "frequency_cm-1": 33, "speed_km_per_s": 3.9, "lifetime_ps": 12, "percent_of_heat": 1.7}, {"branch": 3, "at": "q = (2/11, 1/11, 0)", "equivalent_wavevectors": 8, "frequency_cm-1": 45, "speed_km_per_s": 4.0, "lifetime_ps": 13, "percent_of_heat": 1.6}], "heat_capacity_weighted_anharmonic_linewidth_percent_of_frequency": 2.0, "cubic_forces_at_classical_thermal_displacements_percent_of_harmonic": 22, "four_phonon_percent_of_heat_carrying_phonons_scattering": 8, "tunnelling_percent_of_conductivity": 8}, "ground_state": {"method": "r²SCAN+rVV10", "program": "dft", "energy_above_hull_meV_per_atom": 21, "magnetic_order": "antiferromagnetic", "kind_of_order_is_decided_in_this_method": false}, "notes_on_the_results": {"notes": ["The forces are those of the antiferromagnetic state that was calculated, at 0 K. Its spins then have less symmetry than the crystal, so the fit averages the force constants over their domains, and misses the harmonic forces by 2.9%. Heat that the spins carry is left out, and so is their scattering of phonons. That scattering would lower the lattice's part, above all where the spins are disordered. In our test at 300 K, MnF₂, MnO and MnTe, and NiO and Fe₂O₃ with a U, came out at 0.7 to 1.4 times their measured conductivities, but Cr₂O₃ at 3.4 times.", "The conductivity would be 8% higher without four-phonon scattering, and unchanged in the relaxation-time approximation.", "Our own correction for the longest sound waves, which phono3py's mesh samples poorly, gives 8% of the conductivity.", "The grains' walls are taken to scatter every phonon. The conductivity in grains includes 0.15 W/(m K) of tunnelling, which was calculated again with the walls' scattering added to the modes' widths. The values by axis within one grain include tunnelling.", "Tunnelling isn't calculated again for the mean values without four-phonon scattering and with one isotope of each element, but is held at 0.15 W/(m K).", "By the fitted force constants, the lowest optical mode at Γ is 42 cm⁻¹, with 66% of its kinetic energy on Se and 33% on Ce; and the lowest mode of the waves that double the cell, at Z, is 26 cm⁻¹, moving the atoms mostly perpendicular to c, with 66% of its kinetic energy on Se and 34% on Ce. Under 40 cm⁻¹ the fit can be off by tens of cm⁻¹, and can hide a weak instability. A mode can be low because its atoms are heavy, so these shares needn't show which atom is held most loosely.", "The fitted force constants give no imaginary phonon.", "Its harmonic spectrum, by frozen waves, isn't settled, since in the runs for the forces the crystal didn't keep the energy or the gap with which it relaxed. So its stability isn't known, and the same may have spoilt the numbers here.", "The remaining notes are on the crystal's structure and ground state.", "The magnetic order is undecided, since the lowest states are too close to rank with confidence.", "The gap depends on the order: in r²SCAN+rVV10 and on the same k-points, another state, with a net moment of 1.0 μB per formula unit, has a gap that is 0.16 eV narrower."]}, "run_times": {"this_property": ["Drawing of randomly displaced supercells: 1 s on 4 vCPUs (AMD EPYC).", "r²SCAN+rVV10 single point, 43 runs (spin-polarised): from 1.9 min (72 atoms, 4 k-points) to 25 min (120 atoms, 12 k-points) on 16 vCPUs (AMD EPYC), summing to 3.7 h.", "r²SCAN+rVV10 single point (120 atoms, 12 k-points, spin-polarised): 11 min on 32 vCPUs (AMD EPYC).", "PBEsol+U single point, 4 runs (24 atoms, 16 k-points, spin-polarised): from 24 s (light settings) to 52 s on 4 vCPUs (AMD EPYC), summing to 2.4 min.", "PBEsol+U single point, 2 runs (24 atoms, spin-polarised): 31 s (72 k-points) and 51 s (128 k-points) on 16 vCPUs (AMD EPYC).", "PBEsol+U search for the lowest filling of the orbitals, 2 runs (24 atoms, 9 k-points, spin-polarised, light settings): 18 s to 5.7 min each on 4 vCPUs (AMD EPYC).", "PBEsol+U relaxation (24 atoms, 32 k-points, spin-polarised, 6 steps): 2.2 min on 16 vCPUs (AMD EPYC).", "PBEsol+U single point with band energies, 3 runs (24 atoms, 72 k-points, spin-polarised): from 53 s (bands at 30 k-points) to 60 s (bands at 58 k-points) on 16 vCPUs (AMD EPYC), summing to 2.8 min.", "PBEsol+U DFPT permittivity and Born charges with their ground state (24 atoms, 32 k-points, 240-point k-mesh for the field's response in a reduced basis, spin-polarised): 23 min on 32 vCPUs (Intel Xeon).", "phono3py and FourPhonon, phonon Boltzmann transport with three-phonon scattering and randomly sampled four-phonon processes, after a fit of force constants to given forces (12 atoms, 847 three-phonon q-points): 4.4 min on 16 vCPUs (AMD EPYC).", "Together these used 80 vCPU-hours."]}}